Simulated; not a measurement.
{"formula": "Cs2KCu2F7", "space_group": "I4/mmm", "property": "relaxed structure and formation energy", "method": {"name": "r²SCAN", "program": "dft", "known_error": "On oxides and halides in our tests, it missed measured formation enthalpies by 0.07 eV per atom and volumes by 1% on average. Its competing phases and elements may have used any of our builds. Put on one zero, their energies agreed within 0.13 meV per atom in nine of ten, but about one magnetic run in fifty ended in another state."}, "notes": ["A learned potential took the relaxation's first steps, and DFT finished it. No distortion of lower symmetry was looked for, except any that an order of spins or orbitals brings, so the crystal may be unstable against one.", "The hull is built from a list of measured and predicted phases of these elements, in the same method. Most of those were relaxed by a learned potential and then loosely by DFT, which in a few left the potential's cell as it was.", "In our tests the cohesive energies of 22 transition metals missed by 0.4 eV per atom on average, and a compound carries its elements' errors in proportion.", "The states at the Fermi level are averaged over about 0.1 eV.", "A label such as F1 counts that element's sites, in the structure's order.", "The formation energy is relative to bcc Cs, bcc K, fcc Cu and F₂ molecules.", "Our list of phases has no other structure of this formula, so none was compared.", "Without a U, r²SCAN can turn an insulating oxide or halide with moments into a metal.", "r²SCAN can give a metal moments that are too large, or that the real one lacks, and can choose the wrong order."], "caution": "Some of these results are doubtful; see the notes after them.", "structure": {"cell": {"a": 4.22, "c": 21.956}, "sites": [["Cs", "4e", 0, 0, 0.1812], ["K", "2a", 0, 0, 0], ["Cu", "4e", 0, 0, 0.4132], ["F", "2b", 0, 0, 0.5], ["F", "4e", 0, 0, 0.3264], ["F", "8g", 0, 0.5, 0.085]], "relaxed_in": "r²SCAN", "before_relaxation": {"source": "a calculated one from the Alexandria database", "space_group": "I4/mmm", "cell": {"a": 4.228, "c": 22.681}, "sites": [["Cs", "4e", 0, 0, 0.1822], ["K", "2a", 0, 0, 0], ["Cu", "4e", 0, 0, 0.4123], ["F", "2b", 0, 0, 0.5], ["F", "4e", 0, 0, 0.3242], ["F", "8g", 0, 0.5, 0.0861]]}}, "values": {"formation_energy_eV_per_atom": -2.444, "energy_above_hull_meV_per_atom": 37, "cohesive_energy_eV_per_atom": 3.79, "band_gap_eV": 0.0, "states_at_fermi_level_per_eV_per_atom": 0.14, "unenhanced_sommerfeld_coefficient_mJ_per_K2_per_mol_of_atoms": 0.34, "density_g_per_cm3": 4.8, "volume_Å3_per_atom": 16.29, "magnetic_order": "antiferromagnetic", "kind_of_order_is_decided_in_this_method": true, "net_moment_μB_per_formula_unit": 0.0, "dimensions_of_bonding": 3, "is_polar": false, "nearest_neighbours_Å": {"Cu–F": 1.91, "K–F": 2.82, "Cs–F": 2.99}, "neighbours": {"Cs": "9 F (8 at 2.99 and 1 at 3.19 Å)", "K": "12 F (8 at 2.82 and 4 at 2.98 Å) [KF₁₂ cuboctahedron]", "Cu": "6 F (2 at 1.91 and 4 at 2.11 Å) [CuF₆ octahedron, uneven bonds]", "F1": "2 Cu at 1.91 Å (180° apart) and 4 K at 2.98 Å", "F2": "1 Cu at 1.91 Å and 5 Cs (4 at 2.99 and 1 at 3.19 Å)", "F3": "2 Cu at 2.11 Å (178° apart), 2 K at 2.82 Å and 2 Cs at 2.99 Å"}, "shortest_distances_of_other_pairs_Å": {"K–Cu": 3.54, "Cs–Cu": 3.63, "Cu–Cu": 3.81, "Cs–K": 3.98}, "lowest_mixture_of_other_formulas": [{"formula": "Cs2CuF4", "space_group": "Cmce", "share_of_atoms": 0.583, "formation_energy_eV_per_atom": -2.546, "structure_is_by_analogy": true}, {"formula": "KCuF3", "space_group": "I4/mcm", "share_of_atoms": 0.417, "formation_energy_eV_per_atom": -2.39, "structure_is_from": "the Materials Project"}], "energy_above_that_mixture_meV_per_atom": 37}, "notes_on_the_results": {"notes": ["Through its 6 F, Cu shares corners with 5 Cu (Cu–F–Cu 178 to 180°). That count leaves out Cs and K.", "The Cu ions lie on a symmetry axis and, by a rough count from the net moment, may have their d level partly filled, and no run started from a Jahn–Teller distortion that alternates from ion to ion. So r²SCAN could have missed a gap that needs such a distortion, or an order of the orbitals or charges."]}, "run_times": {"relaxation_and_ground_state": ["The learned potential PET-MAD, first guess at the structure, which DFT may not use (12 atoms): 9 s on 4 vCPUs (Intel Xeon).", "r²SCAN single point, 7 runs: from 5 s (12 atoms, 128 k-points, light settings) to 45 s (24 atoms, 64 k-points, spin-polarised, light settings) on 4 vCPUs, summing to 1.7 min.", "r²SCAN single point, 7 runs (spin-polarised): from 10 s (24 atoms, 64 k-points, light settings) to 36 s (24 atoms, 288 k-points) on 16 vCPUs (Intel Xeon), summing to 2.1 min.", "r²SCAN relaxation, 3 runs (spin-polarised): from 13 s (12 atoms, 243 k-points, 5 steps) to 47 s (12 atoms, 576 k-points, 6 steps) on 16 vCPUs (Intel Xeon), summing to 84 s.", "r²SCAN single point with band energies (12 atoms, 576 k-points, bands at 106 k-points, spin-polarised): 44 s on 16 vCPUs (Intel Xeon).", "Together these used 76 vCPU-minutes."]}}